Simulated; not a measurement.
{"formula": "Nb2AuAl", "space_group": "P4/mmm", "property": "optical response and colour of a metal", "method": {"name": "r²SCAN", "program": "dft", "known_error": "In our tests on 21 metals, its reflectance near 633 nm missed the measured one by 4 percentage points in the median, but by 19 to 28 in copper, TiN and AuAl₂, and in an earlier test by 38 in VN."}, "notes": ["The spectrum is that of independent particles, without local fields or spin–orbit coupling. The free electrons' damping isn't calculated, but taken as 0.1 eV. The transitions between bands are smeared by 0.1 eV, and their lifetimes, which would smooth peaks and dips, are left out.", "A reflectance is a flat surface's at normal incidence, and the colour is that of its mirror reflection in daylight. They and ε are means over polarisations. The film is free-standing and has that mean ε, and the sunlight is AM1.5G. The sphere is far smaller than the wavelength, and a value for a range is a mean over photon energy.", "r²SCAN puts the filled d bands of Au too high, so any transitions from them begin too low, in a true metal by some tenths of an eV.", "The lowest plasmon is taken as the first energy at which ε₁ rises through zero with an ε₂ under 2, or under 5 if that zero is sharp. The strongest peak of energy loss can lie far higher. Over 8 eV ε₁ often grazes zero, so the plasmon can be many eV wide, and another zero could have counted. Its energy hasn't been tested against measurement."], "values": {"unscreened_plasma_energy_of_free_electrons_eV": 5.21, "least_unscreened_plasma_energy_over_polarisations_eV": 3.89, "polarisation_of_plasmon_and_onset": "across c", "lowest_plasmon_eV": 17.13, "interband_onset_eV": null, "reflectance_percent": {"450 nm": 50, "550 nm": 53, "633 nm": 57, "650 nm": 58}, "permittivity_at_633_nm": {"ε1": -3.8, "ε2": 19}, "interband_ε2": {"0.5 eV": 96, "0.75 eV": 43, "1 eV": 33, "1.25 eV": 28, "1.5 eV": 24, "2 eV": 18, "3 eV": 15, "5 eV": 7.5}, "plasmonic_quality_−ε1/ε2_at_633_nm": 0.2, "colour_CIELAB": {"L*": 78, "a*": 3, "b*": 3, "C*": 4}, "sunlight_absorbed_by_an_opaque_piece_percent": 38, "daylight_through_a_10_nm_film_percent": 26, "width_of_hyperbolic_range_eV": 0.0, "absorption_of_a_small_sphere_in_water_um2_per_um3": {"400 to 700 nm": 15, "700 to 1350 nm": 4.6}, "mean_interband_ε2_from_800_to_2500_nm": 39}, "structure": {"cell": {"a": 3.9, "c": 4.449}, "sites": [["Nb", "2e", 0, 0.5, 0.5], ["Au", "1a", 0, 0, 0], ["Al", "1c", 0.5, 0.5, 0]], "relaxed_in": "r²SCAN", "starting_structure": "a calculated one from the Alexandria database"}, "ground_state": {"method": "r²SCAN", "program": "dft", "energy_above_hull_meV_per_atom": 34, "magnetic_order": "none"}, "notes_on_the_results": {"notes": ["The free electrons' plasma energy is 5.21 eV (5.8 across c and 3.9 along c). The plasmon is given for light polarised across c, where the crystal conducts best. That polarisation's ε₁ first rises through zero at 2.42 eV, but with an ε₂ of 17 that is too damped to count as a plasmon. The lowest zero that is sharp, or has little loss, is the plasmon at 17.13 eV.", "Up to 8 eV, the mean ε₂ of the transitions between bands has a local peak of 11 at 5.8 eV. For light polarised across c, the ε₂ of the transitions between bands is already over 1 at 0.3 eV, the lowest energy that is looked at, so no onset is given. A clear window, in which it stays under 1 just above the plasmon, is looked for only where the plasmon lies under 5 eV.", "Between 0.5 and 5 eV, a small sphere of it in water absorbs with its most prominent peak at 4.81 eV, where its cross-section for each volume is 60 μm² per μm³ and ε is −0.80 + 5.7i. The sphere's plasmon needs ε₁ near −3.5 and a small ε₂.", "From 5.68 eV to 7.25 eV, ε₁ is negative for one polarisation and positive for another, and that is the widest of several such stretches. But to count as hyperbolic it has to be larger in size than ε₂ in both, and no such range is 0.05 eV wide. Within that stretch it comes nearest at 6.64 eV, where ε is −4.4 + 12i across c and 2.0 + 7.2i along c.", "The remaining notes are on the crystal's structure and ground state.", "The crystal lies 34 meV per atom above another structure of this formula, one built by analogy with a form of V₂AuAl, in space group I4/mmm."]}, "run_times": {"this_property": ["r²SCAN single point with independent-particle optics (4 atoms, 864 k-points, 56 bands, k·p interpolation between the k-points): 32 s on 4 vCPUs (AMD EPYC)."]}}